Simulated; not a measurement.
{"material": "amorphous Hf₇₇Nb₂₃ oxide", "family": "amorphous high-κ oxides", "design": {"base": "Hf", "second": "Nb", "second_percent": 23, "third": null, "third_percent": 0, "fourth": null, "fourth_percent": 0, "nitrogen": 0}, "nominal_atomic_percent": {"Hf": 24.72, "Nb": 7.38, "O": 67.9}, "method": "One cell of this glass, which learned potentials quenched from the melt and DFT then relaxed. One cell's values scatter about the glass's. Springs kept the hot anions from pairing. So fast a quench leaves more disorder than a real glass has, and the composition may really crystallise or unmix. VASP then calculated the cells in r²SCAN+rVV10 at one k-point, without spin. A cell counts as relaxed if no force is over 0.15 eV/Å. A learned potential proposes how the ions follow a strain or a field, and directions in which it slides are pinned. That can leave one cell's modulus a fifth too high. The moduli are Voigt's averages, an upper bound. Neighbours are counted within 1.32 times the cation's usual distance to its three nearest anions, and their means are over the cations. The mean bond length averages each kind of bond's median. The formation energy is from the elements' crystals and molecules, whose runs had their own cutoff and k-meshes, with no correction. The electrons' responses are plain r²SCAN's. The spectrum is of independent electrons on a finer mesh, with the empty bands raised by HSE06's shift. Tauc's line is fitted where α is 30,000 to 200,000 per cm, and no gap is given where it ends well below the cells' lowest transitions. The index is at 633 nm, from ε∞ in a finite field, with that spectrum's dispersion.", "check_against_measurements": {"summary": "Against measurements on dense films and bulk glasses of oxides and oxynitrides, this method's mean error, and its root-mean-square error in a change, were: density 1% low and 5% (45 cases); Young's modulus 18% low and 21% (29 cases); index 1% high and 3% (34 cases); dielectric constant κ 3% low and 37% (76 cases); Tauc gap 13% low and 23% (31 cases, and 1 with no value). Over amorphous materials of all sorts, they were 1% high and 2% for 50 bond lengths, and 1% high and 13% for 53 coordination numbers. No formation energy or thermal conductivity was compared.", "properties": {"density": {"bar": "met", "least_change_taken_as_resolved": "12%"}, "Young's modulus": {"bar": "missed, with an error in a change of 21% (23% among films), against a bar of 11% and 64% for predicting no change", "least_change_taken_as_resolved": "26%"}, "refractive index": {"bar": "missed, with an error in a change of 4.1% among films, against a bar of 3.5% and 19% for predicting no change", "least_change_taken_as_resolved": "7%"}, "dielectric constant κ": {"bar": "missed, with an error in a change of 37% (45% among films), against a bar of 15% and 90% for predicting no change", "least_change_taken_as_resolved": "57%"}, "Tauc gap": {"bar": "missed, with an error in a change of 23%, against a bar of 9% and 39% for predicting no change", "least_change_taken_as_resolved": "26%"}, "mean bond length": {"bar": "missed, with an error in a change of 2.7% among films, against a bar of 2% and 22% for predicting no change", "least_change_taken_as_resolved": "4%"}, "mean coordination number": {"bar": "missed, with an error in a change of 13% (15% among films), against a bar of 10% and 69% for predicting no change", "least_change_taken_as_resolved": "17%"}}}, "atoms_in_the_cell": {"Hf": 25, "Nb": 8, "O": 70}, "density_g_per_cm3": 8.379, "youngs_modulus_gpa": 126.278, "mean_coordination": 6.424, "mean_bond_length_angstrom": 2.085, "formation_energy_ev_per_atom": -3.49, "bulk_modulus_gpa": 114.891, "shear_modulus_gpa": 47.948, "failures": [], "structure_from_the_learned_potential": {"cubic_cell_side_angstrom": 10.823, "positions_angstrom": {"Hf": [[8.843, 4.33, 5.96], [2.906, 1.703, 7.612], [9.375, 9.203, 10.02], [3.987, 9.949, 9.878], [0.722, 5.366, 3.121], [9.372, 7.818, 2.656], [6.694, 9.586, 4.41], [3.016, 6.911, 7.744], [7.378, 0.494, 7.836], [5.696, 6.874, 9.962], [4.836, 2.863, 9.843], [5.545, 1.957, 5.396], [8.549, 5.624, 9.257], [0.311, 7.057, 6.032], [0.936, 9.952, 7.2], [4.275, 10.809, 2.706], [3.177, 4.629, 5.29], [2.924, 8.167, 4.287], [5.957, 4.52, 7.387], [9.804, 10.332, 4.803], [0.799, 1.076, 10.014], [8.116, 7.914, 7.032], [7.988, 5.012, 1.549], [4.664, 9.755, 6.693], [6.802, 10.067, 0.845]], "Nb": [[2.884, 6.562, 0.913], [8.239, 2.131, 10.783], [8.035, 1.848, 3.201], [2.543, 3.034, 1.948], [0.388, 2.463, 5.021], [1.312, 4.769, 9.414], [1.044, 9.485, 1.316], [6.129, 5.56, 3.938]], "O": [[10.613, 6.984, 4.044], [9.834, 2.072, 9.917], [10.369, 4.955, 9.772], [6.332, 4.338, 2.509], [9.818, 5.776, 1.998], [5.486, 4.805, 9.372], [9.828, 1.522, 3.904], [0.014, 8.07, 0.711], [8.464, 8.545, 4.425], [4.231, 5.554, 6.827], [5.79, 8.819, 10.521], [8.797, 0.274, 6.39], [2.61, 9.654, 2.688], [4.294, 8.015, 8.813], [9.368, 6.236, 6.657], [6.656, 2.058, 9.606], [3.96, 0.943, 6.073], [8.027, 9.413, 8.293], [5.529, 10.498, 8.389], [1.056, 1.099, 7.963], [10.01, 2.748, 6.391], [1.406, 5.376, 7.638], [4.357, 3.156, 7.831], [1.369, 8.879, 5.259], [8.074, 0.117, 10.097], [2.085, 7.032, 2.621], [2.772, 8.315, 0.335], [8.385, 8.859, 1.092], [7.765, 3.132, 4.527], [6.669, 2.488, 6.927], [9.306, 7.457, 9.021], [6.342, 0.092, 5.989], [8.055, 4.302, 7.835], [6.879, 6.607, 8.221], [6.992, 5.425, 5.668], [5.051, 3.896, 4.988], [7.471, 6.384, 0.075], [10.571, 10.68, 0.587], [1.624, 4.975, 0.981], [5.96, 9.409, 2.549], [0.692, 0.545, 5.495], [2.138, 10.528, 10.765], [3.661, 8.08, 6.224], [2.057, 6.3, 5.171], [7.275, 1.192, 1.423], [4.47, 9.669, 4.505], [1.303, 7.938, 7.667], [10.589, 4.6, 4.875], [4.643, 6.597, 4.021], [5.978, 1.179, 3.61], [2.844, 4.573, 3.293], [3.991, 3.329, 0.749], [7.965, 4.03, 10.56], [3.705, 1.235, 9.436], [4.781, 0.07, 0.756], [2.126, 3.019, 5.91], [2.929, 10.206, 7.834], [6.393, 8.447, 6.119], [4.689, 6.334, 0.877], [10.641, 9.457, 2.945], [8.788, 3.023, 1.819], [2.771, 6.038, 9.733], [1.853, 3.037, 9.243], [3.301, 1.707, 3.029], [10.026, 8.82, 6.412], [7.522, 6.536, 3.021], [8.152, 10.76, 3.582], [0.847, 3.223, 3.234], [1.392, 2.145, 0.858], [0.005, 10.033, 8.993]]}}, "structure_relaxed_by_dft": {"cubic_cell_side_angstrom": 10.782, "positions_angstrom": {"Hf": [[8.699, 4.199, 5.949], [2.924, 1.743, 7.57], [9.391, 9.136, 9.953], [4.018, 9.919, 9.866], [0.652, 5.37, 3.114], [9.205, 7.743, 2.795], [6.651, 9.629, 4.419], [2.996, 6.907, 7.759], [7.341, 0.48, 7.831], [5.657, 6.85, 9.947], [4.877, 2.818, 9.824], [5.583, 1.976, 5.304], [8.513, 5.618, 9.217], [0.275, 7.034, 6.126], [0.944, 9.968, 7.19], [4.272, 10.737, 2.678], [3.162, 4.675, 5.177], [2.837, 8.167, 4.264], [5.899, 4.544, 7.393], [9.828, 10.246, 4.786], [0.881, 1.094, 9.989], [8.063, 7.885, 6.947], [7.949, 4.975, 1.532], [4.621, 9.717, 6.677], [6.858, 9.968, 0.896]], "Nb": [[2.94, 6.517, 0.977], [8.248, 2.103, 10.724], [8.081, 1.75, 3.156], [2.621, 3.044, 1.958], [0.394, 2.486, 5.042], [1.285, 4.803, 9.492], [1.035, 9.391, 1.287], [6.018, 5.534, 3.894]], "O": [[10.464, 6.895, 4.129], [9.851, 2.064, 9.897], [10.286, 4.926, 9.825], [6.314, 4.29, 2.501], [9.751, 5.831, 1.972], [5.455, 4.791, 9.381], [9.853, 1.489, 3.867], [0.194, 8.059, 0.36], [8.375, 8.474, 4.562], [4.14, 5.517, 6.781], [5.832, 8.785, 10.486], [8.73, 0.258, 6.263], [2.591, 9.634, 2.689], [4.311, 8.051, 8.736], [9.281, 6.149, 6.59], [6.7, 2.007, 9.478], [3.97, 1.005, 6.03], [7.978, 9.385, 8.23], [5.491, 10.514, 8.375], [1.074, 1.162, 7.927], [9.997, 2.739, 6.452], [1.327, 5.473, 7.688], [4.369, 3.162, 7.857], [1.267, 8.864, 5.228], [8.08, 0.075, 10.097], [1.932, 7.09, 2.577], [3.019, 8.266, 0.401], [8.436, 8.73, 1.069], [7.634, 2.947, 4.519], [6.658, 2.583, 6.846], [9.276, 7.426, 8.889], [6.293, 0.128, 6.018], [7.985, 4.3, 7.84], [6.811, 6.583, 8.176], [6.906, 5.374, 5.596], [4.983, 3.877, 4.864], [7.438, 6.354, 0.065], [10.569, 10.663, 0.634], [1.588, 4.976, 0.904], [5.936, 9.301, 2.558], [0.714, 0.56, 5.477], [2.148, 10.416, 10.701], [3.554, 8.059, 6.19], [1.909, 6.237, 5.08], [7.281, 1.175, 1.406], [4.428, 9.642, 4.499], [1.324, 7.983, 7.677], [10.283, 4.423, 4.675], [4.495, 6.552, 4.039], [6.034, 0.978, 3.611], [2.865, 4.694, 3.124], [4.041, 3.357, 0.752], [7.875, 3.986, 10.528], [3.634, 1.27, 9.445], [4.844, 0.097, 0.752], [2.121, 3.093, 5.898], [2.925, 10.222, 7.805], [6.297, 8.449, 6.104], [4.75, 6.266, 0.955], [10.577, 9.285, 2.894], [8.792, 3.018, 1.828], [2.823, 6.062, 9.746], [1.835, 3.09, 9.231], [3.438, 1.743, 3.036], [9.977, 8.788, 6.453], [7.418, 6.519, 3.004], [8.223, 10.59, 3.429], [0.973, 3.241, 3.285], [1.466, 2.119, 0.894], [10.774, 10.09, 8.952]]}}, "run_times": ["melt and quench on the learned potential PET-MAD-S 1.6 (with VASP's single points, to correct its pressure), 6 runs (96 to 103 atoms): 5,069 to 9,821 s each on 4 vCPUs (AMD EPYC).", "r²SCAN+rVV10 relaxation in VASP, 6 runs (96 to 103 atoms): 296 to 638 s each on 16 vCPUs (AMD EPYC, Intel Xeon).", "r²SCAN response to a field in VASP, 4 runs (96 to 103 atoms): 1,097 to 3,653 s each on 16 vCPUs (AMD EPYC, Intel Xeon).", "r²SCAN+rVV10 force constants in VASP, 4 runs (96 to 103 atoms): 542 to 704 s each on 16 vCPUs (AMD EPYC, Intel Xeon).", "r²SCAN+rVV10 elastic constants in VASP, 6 runs (96 to 103 atoms): 696 to 3,029 s each on 16 vCPUs (AMD EPYC, Intel Xeon).", "HSE06 levels in VASP, 4 runs (96 to 103 atoms): 191 to 381 s each on 16 vCPUs (AMD EPYC, Intel Xeon).", "r²SCAN optical spectrum in VASP, 4 runs (96 to 103 atoms): 609 to 1,246 s each on 16 vCPUs (AMD EPYC, Intel Xeon)."]}